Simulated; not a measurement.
{"formula": "K4IO6", "space_group": "R-3c", "property": "plasma frequency and Fermi velocity", "method": {"name": "r²SCAN", "program": "The DFT code and BoltzTraP2 26.3.1", "known_error": "In our tests on 28 metals, its plasma frequencies missed the measured ones by 13% in the median and were mostly too high, most of all in the magnets Fe and FeSn, at 1.7 and 2.6 times the measured."}, "notes": ["BoltzTraP2 interpolated the bands from 170 irreducible k-points. The sums over the Fermi surface are at 300 K, without spin–orbit coupling. The plasma frequency is Drude's, unscreened. All electrons are taken to have one mean free path λ, which isn't calculated. Correlations that make electrons heavier are left out.", "These are the figures of the magnetic order that is given, and can change much with that order.", "The remaining notes are on the crystal's structure and ground state.", "Without a U, r²SCAN can turn an insulating oxide or halide with moments into a metal.", "r²SCAN can give a metal moments that are too large, or that the real one lacks, and can choose the wrong order."], "caution": "The crystal's structure or ground state is in some doubt; see the notes after the results.", "structure": {"cell": {"a": 10.2, "c": 13.001}, "sites": [["K", "6a", 0, 0, 0.25], ["K", "18e", 0.3488, 0, 0.25], ["I", "6b", 0, 0, 0], ["O", "36f", 0.0167, 0.159, 0.4165]], "relaxed_in": "r²SCAN", "starting_structure": "a calculated one from the Alexandria database"}, "values": {"plasma_frequency_eV": 0.31, "rms_fermi_velocity_1e5_m_per_s": 0.41, "resistivity_times_mean_free_path_1e-16_ohm_m2": 237, "lowest_plasma_frequency_eV": 0.26, "highest_plasma_frequency_eV": 0.33, "resistivity_times_mean_free_path_along_best_axis_1e-16_ohm_m2": 222, "resistivity_times_mean_free_path_along_worst_axis_1e-16_ohm_m2": 274, "spin_polarisation_of_current_percent": -100}, "ground_state": {"method": "r²SCAN", "program": "dft", "energy_above_hull_meV_per_atom": 39, "magnetic_order": "ferromagnetic", "kind_of_order_is_decided_in_this_method": false}, "notes_on_the_results": {"notes": ["The plasma frequency is 0.33 eV in the ab plane and 0.26 along c, with a root mean square of 0.31.", "The resistivity times λ is 222 × 10⁻¹⁶ Ω m² in the ab plane and 274 along c, with a harmonic mean of 237.", "The mean plasma frequency is 0.00 eV for the majority spin and 0.31 eV for the minority spin, which add in squares. In these sums the two spins have 0.00 and 0.40 states per eV and atom. With one relaxation time, the current's spin polarisation is 100%, in favour of the minority spin.", "The remaining notes are on the crystal's structure and ground state.", "The magnetic order is undecided, since the lowest states are too close to rank with confidence.", "The ground state's Fermi level lies about 0.2 eV below a gap of about 2.9 eV, with 2 holes between them for every 22 atoms."]}, "run_times": {"this_property": ["r²SCAN single point with band energies, 5 runs (22 atoms, 256 k-points, spin-polarised): from 42 s (bands at 31 k-points) to 1.9 min (bands at 170 k-points) on 16 vCPUs (Intel Xeon), summing to 6.1 min.", "BoltzTraP2, band interpolation and Boltzmann transport, 3 runs (22 atoms, 10 bands): from 4 s (31 irreducible k-points) to 4 s (170 irreducible k-points) on 4 vCPUs (AMD EPYC), summing to 12 s.", "Together these used 99 vCPU-minutes."]}}